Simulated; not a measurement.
{"formula": "GaAlP2", "space_group": "I-42d", "property": "point defect", "of": {"defect": "P vacancy"}, "method": {"name": "DD-RSH-CAM supercell at one k-point, with the atoms held where r²SCAN left them after a search in PBEsol, and corrected for its size", "program": "VASP 6.6.1, with our DFT code for the band gap and the permittivities, and pydefect 0.10.1 for the correction", "known_error": "Seven anion vacancies' levels were 0.2 eV from measured ones on average."}, "notes": ["The remaining notes are on the crystal's structure and ground state.", "The gap in r²SCAN is typically 20 to 30% too narrow, by our tests."], "caution": "Some of these results are doubtful; see the notes after them.", "structure": {"cell": {"a": 5.465, "c": 10.935}, "sites": [["Ga", "4a", 0, 0, 0], ["Al", "4b", 0, 0, 0.5], ["P", "8d", 0.2496, 0.25, 0.125]], "relaxed_in": "r²SCAN", "starting_structure": "a calculated one from the Alexandria database"}, "values": {"host_band_gap_eV": 2.4, "stable_charges": [3, 1, -1], "further_charges_may_be_stable": true, "transition_levels": [{"charges": "+3/+1", "above_valence_band_eV": 0.36, "below_conduction_band_eV": 2.04}, {"charges": "+1/-1", "above_valence_band_eV": 1.55, "below_conduction_band_eV": 0.85}]}, "ground_state": {"method": "r²SCAN", "program": "our DFT code", "energy_above_hull_meV_per_atom": 4, "magnetic_order": "none"}, "notes_on_the_results": {"notes": ["Charges from +3 to −3 were calculated, in a supercell of 48 atoms whose images lie 10.2 Å apart. There, at one mean-value k-point, away from Γ, VASP relaxed 19 defect structures with PBEsol, and then, with r²SCAN, the best at each charge that the defect held. A relaxation stops, often at its first step in the second functional, once it is predicted to gain under 4 meV more in the first or 8 meV in the second, and that gain is counted. One that runs out of steps may have up to 50 meV left. The size correction (after Kumagai and Oba) uses a static permittivity of 10.4.", "VASP then ran DD-RSH-CAM on seven of the defect's structures and on the perfect cell, with the atoms held. Those are the states that were stable in r²SCAN or might become so, and the hybrid hasn't tested any other charge. The valence-band top is the perfect cell's highest level, moved by r²SCAN's step from its k-point to the true top, and the gap of 2.4 eV is DD-RSH-CAM's by our DFT code. DD-RSH-CAM's share of exact exchange falls from 100% at short range to 12% at long range, which is the inverse of the crystal's electronic permittivity, and is half way between at 0.4 Å.", "As the Fermi level rises through the gap, the defect's charge goes from +3 to +1, then −1. (+3/+1) lies 0.36 eV above the valence-band top and 2.04 eV below the conduction-band bottom. It takes more than one electron at once, but there the charge +2 lies 0.05 eV higher, so near that a negative U isn't shown. (+1/−1) lies 1.55 eV above the valence-band top and 0.85 eV below the conduction-band bottom. It takes more than one electron at once, but there the charge 0 lies 0.05 eV higher, so near that a negative U isn't shown.", "Counting from the valence-band top, the study from r²SCAN's energies, in HSE06's gap of 2.3 eV, has (+3/+1) at 0.27 eV; (+1/−1) at 1.45 eV. That puts (+3/+1) 2.01 eV and (+1/−1) 0.83 eV below HSE06's conduction-band bottom.", "At a charge of +3, its 2 nearest Ga (at first 2.37 Å away) move about 0.5 Å outwards, and its 2 nearest Al (at first 2.37 Å away) move about 0.55 Å outwards. At a charge of +1, its 2 nearest Ga (at first 2.37 Å away) move about 0.05 Å outwards, and its 2 nearest Al (at first 2.37 Å away) move about 0.05 Å inwards. At a charge of −1, its 2 nearest Ga (at first 2.37 Å away) move about 0.35 Å inwards, and its 2 nearest Al (at first 2.37 Å away) move about 0.25 Å inwards.", "Another form of this crystal is 1 meV per atom lower, so this one may be unstable to a distortion that this supercell can't hold."]}, "run_times": {"this_property": ["Our DFT code, r²SCAN DFPT permittivity and Born charges with their ground state (8 atoms, 5×5×5 k-mesh, further k-points of its own for the field's response): 15 s on 16 vCPUs (AMD EPYC).", "Our DFT code, RPA@r²SCAN dielectric matrix at one q-point with its ground state (8 atoms, 4 k-points, 681 empty bands, 150 eV screening cutoff): 12 s on 16 vCPUs (AMD EPYC).", "Our DFT code, DD-RSH-CAM single point (8 atoms, 75 k-points): 23 s on 16 vCPUs (AMD EPYC).", "Our DFT code, DD-RSH-CAM's screened stand-in single point with band energies (8 atoms, 75 k-points, bands at 3 k-points): 42 s on 16 vCPUs (AMD EPYC).", "Our DFT code, r²SCAN single point (8 atoms, 75 k-points): 6 s on 4 vCPUs (AMD EPYC).", "Our DFT code, HSE06 single point with band energies (8 atoms, 75 k-points, bands at 3 k-points): 28 s on 16 vCPUs (AMD EPYC).", "Our DFT code, r²SCAN single point with band energies (8 atoms, 147 k-points, bands at 4 k-points): 9 s on 4 vCPUs (AMD EPYC).", "Our DFT code, r²SCAN DFPT Γ-point phonons, permittivity and Born charges with their ground state (8 atoms, 5×5×5 k-mesh, further k-points of its own for the field's response): 27 s on 16 vCPUs (AMD EPYC).", "pydefect, finite-size charge corrections, 28 runs: 2 to 3 s each on 4 vCPUs (AMD EPYC), summing to 63 s.", "Its runs, timed or not, include those on the perfect crystal, and the semilocal search for the defect's structures."]}}